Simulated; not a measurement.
{"material": "amorphous SiO₂/largely crystalline HfO₂ with an oxide layer of 75% Pa and 25% Nb", "family": "dipole layers between amorphous silica and largely crystalline hafnia", "design": {"dopant": "Nb", "codopant": "Pa", "share": 75}, "added_cations_1e14_per_cm2": {"Nb": 1.81, "Pa": 5.44}, "method": "Learned potentials made this structure. NEP89 quenched the two films, and PET-MAD relaxed them, and then, with every mass set to 25 u, melted the middle of the stack at 5000 K, held it at 3200 K for 4.5 ps, cooled it to 1400 K in 9 ps and then to 100 K, and relaxed it. r²SCAN at 500 eV (PAW, Γ point, dipole correction) then relaxed it for up to 12 steps, towards 0.12 eV/Å. Atoms tagged 0 stayed where the potentials put them, and those tagged 2 moved as one body. The undoped stacks' and crystalline oxides' values were calculated beforehand in the DFT code, with the same PAW files. A threshold shift is the vacuum step of a blank, which is the same stack with a layer of HfO₂, less this stack's.", "check_against_measurements": "This method missed its check: for six elements, differences between mean shifts were 0.32 V off, where 0.25 was allowed and predicting no change gives 0.44. That supports a large change's direction, and not its size. The other quantities are unchecked. No measured shift was compared for Nb. No measured shift was compared for Pa.", "limits": "There is no silicon channel, gate metal or fixed charge, and the layer was put at the interface by hand. The potentials have no explicit long-range electrostatics. PET-MAD's energies favour large dipoles more than r²SCAN's do, so it probably exaggerates differences between layers. The slab's free faces can set its gap. The melt's height is fixed by an assumed volume for each oxide, which the added thickness mostly repeats.", "note": "This is one small glass. Its step scatters from glass to glass by 0.6 to 1.2 V, depending on the layer, so only the mean of many is a prediction. A state's shares are as the DFT code divides it among the atoms, and another division would give other shares.", "zero_of_the_shifts": "The blank only adds HfO₂ to HfO₂, which should shift nothing, yet its vacuum step lies 0.26 ± 0.05 V from that of the stack with no layer, for an unknown cause. So the zero of these shifts is unsure by about that much, and those from the blank were mostly more negative than the measured ones. This layer's mean shift is negative from the blank and positive from the stack with no layer, so the calculation doesn't show which way it moves a threshold.", "threshold_shift_of_all_cells_V": {"mean": -0.155, "standard_error": 0.06, "cells": 128, "mean_from_the_stack_with_no_layer": 0.11}, "r2SCAN": {"vacuum_step_hafnia_less_silica_eV": -0.651, "slab_gap_eV": 2.617, "highest_filled_state_shares": {"Si": 0.0, "O": 0.95, "Hf": 0.05, "Pa": 0.0, "Nb": 0.0}, "lowest_empty_state_shares": {"Si": 0.0, "O": 0.1, "Hf": 0.0, "Pa": 0.89, "Nb": 0.01}, "threshold_shift_V": -0.876, "largest_force_left_eV_per_angstrom": 0.101, "dopants": {"Nb": {"effective_coordination_number": 4.75, "oxygen_bond_angstrom": 1.917, "share_of_its_oxygens_on_Si": 0.4, "share_of_its_oxygens_on_Hf": 0.3}, "Pa": {"effective_coordination_number": 5.36, "oxygen_bond_angstrom": 2.181, "share_of_its_oxygens_on_Si": 0.32, "share_of_its_oxygens_on_Hf": 0.58}}, "Si_O_Si_bridges": 40, "oxygens_on_one_Si": 16, "O_O_bonds": 0}, "structure_from_the_learned_potentials": {"cell_angstrom": [10.5, 10.5, 30.0], "elements": "Si Si O O Si O Si O Si Si O O O O O O Si O O Si O O Si O O O O O Si O O O O Si O O Si Si O O Si O Si Si O O Si Si O O O O O O Si O O O O O O O Si O O Si O Si Si O O Si O O O Hf Hf O Hf Hf O Hf Hf O O O O O O Hf O O O O O O O O O Hf Hf O O O Hf Hf O O O Hf O O O O Hf O Hf O O Hf Hf O Hf Hf Hf Hf O O O O O Hf O Hf O O O O O Hf O O O Hf Pa O O O Pa O O Pa Pa Pa Nb O O O O O O O O O O O O Nb O O Pa O", "tags": "1010111100011110001000011011000000011001111000111010100111000110000100011122122211121221221112212221211211121222212111221211212111222211212111221111111111111111111111111111", "positions_angstrom": [[10.39, 4.036, 12.015], [3.743, 7.962, 6.369], [7.32, 2.486, 13.955], [6.683, 7.696, 8.264], [7.737, 3.873, 13.23], [1.107, 7.527, 9.776], [3.985, 1.057, 15.04], [2.725, 5.614, 9.409], [7.82, 4.75, 7.422], [2.595, 2.684, 7.699], [5.491, 1.182, 6.536], [1.968, 5.568, 14.053], [1.577, 9.904, 16.438], [6.327, 6.688, 15.23], [6.325, 9.548, 10.06], [7.615, 5.301, 8.941], [2.109, 6.927, 8.679], [10.08, 1.79, 8.535], [6.066, 6.55, 10.759], [6.416, 6.373, 9.149], [4.412, 10.348, 8.498], [3.906, 3.559, 8.018], [4.159, 0.345, 6.961], [5.207, 9.308, 12.555], [2.093, 4.665, 17.399], [9.396, 4.462, 7.259], [4.55, 1.104, 13.516], [4.62, 0.844, 10.937], [6.806, 7.455, 6.652], [1.114, 6.364, 7.547], [6.284, 1.548, 9.032], [2.072, 2.208, 9.135], [2.573, 7.153, 5.517], [4.028, 4.717, 9.139], [5.128, 5.672, 8.486], [0.254, 3.764, 10.429], [10.197, 8.344, 9.802], [6.64, 1.864, 7.467], [7.368, 5.939, 6.397], [10.256, 5.625, 12.343], [5.665, 2.505, 17.405], [8.918, 3.325, 12.233], [0.973, 0.0, 11.759], [9.496, 8.738, 6.724], [3.752, 9.564, 6.069], [1.523, 3.654, 7.025], [4.192, 0.077, 12.297], [0.58, 2.295, 9.764], [4.621, 4.302, 10.589], [0.493, 5.216, 5.329], [6.585, 4.464, 12.301], [6.892, 3.44, 7.19], [0.674, 1.466, 11.137], [9.544, 8.254, 8.286], [1.056, 6.641, 5.955], [8.247, 4.95, 14.327], [0.04, 10.432, 13.092], [0.295, 9.657, 10.534], [3.296, 7.754, 7.934], [2.926, 1.389, 6.808], [8.011, 1.134, 7.069], [8.894, 7.962, 10.718], [3.554, 5.954, 14.192], [10.473, 7.84, 5.772], [5.292, 7.533, 6.037], [9.605, 1.288, 7.041], [10.063, 10.273, 6.659], [5.428, 0.322, 9.657], [0.107, 3.94, 6.321], [7.954, 8.522, 6.182], [10.096, 2.412, 5.933], [5.388, 5.267, 11.65], [0.515, 2.477, 21.034], [0.745, 0.876, 18.972], [1.821, 4.059, 22.854], [8.541, 0.557, 24.236], [4.925, 3.785, 20.418], [4.54, 7.563, 22.66], [3.294, 0.56, 24.245], [5.955, 2.309, 23.135], [5.758, 5.563, 21.051], [7.339, 5.175, 16.22], [9.061, 3.955, 20.537], [9.792, 4.062, 22.649], [5.94, 2.188, 21.082], [9.791, 0.56, 22.653], [4.59, 2.313, 24.612], [8.55, 9.844, 20.425], [4.54, 0.563, 22.657], [0.708, 5.81, 23.135], [2.562, 1.814, 14.857], [1.174, 7.139, 16.26], [10.407, 4.272, 19.037], [9.789, 7.561, 22.65], [1.82, 7.562, 22.855], [9.092, 10.136, 17.401], [9.838, 2.312, 24.61], [7.398, 9.31, 24.659], [7.398, 5.805, 24.664], [2.641, 6.916, 20.497], [5.955, 9.31, 23.137], [3.185, 4.894, 20.112], [6.378, 8.812, 17.131], [2.148, 2.31, 24.671], [9.425, 7.846, 20.523], [10.175, 0.533, 20.588], [4.717, 6.932, 19.277], [2.149, 9.31, 24.67], [0.475, 9.203, 21.046], [3.293, 7.56, 24.247], [7.07, 0.559, 22.844], [4.54, 4.067, 22.66], [1.82, 0.56, 22.857], [5.92, 5.717, 17.575], [0.708, 2.309, 23.139], [3.369, 2.271, 20.187], [0.241, 0.66, 17.033], [8.608, 5.95, 20.64], [9.84, 9.306, 24.61], [8.544, 7.556, 24.236], [8.413, 8.315, 17.425], [7.397, 2.307, 24.658], [6.968, 0.763, 20.143], [6.833, 6.034, 19.406], [0.707, 9.309, 23.138], [0.357, 5.954, 17.776], [7.07, 4.06, 22.845], [3.717, 7.784, 16.958], [10.101, 7.718, 18.621], [8.542, 5.977, 17.583], [7.067, 7.558, 22.852], [3.293, 4.059, 24.246], [9.839, 5.807, 24.607], [8.543, 4.057, 24.234], [0.82, 6.237, 21.01], [5.774, 9.669, 20.475], [4.59, 5.81, 24.621], [4.776, 1.824, 16.213], [2.147, 5.81, 24.666], [3.832, 5.804, 17.584], [8.642, 1.927, 20.3], [3.168, 8.884, 19.874], [4.592, 9.312, 24.616], [5.953, 5.807, 23.143], [5.962, 8.58, 14.728], [7.352, 7.88, 13.087], [6.13, 1.252, 18.392], [7.236, 4.036, 19.619], [4.768, 8.998, 18.708], [10.019, 1.73, 15.426], [4.7, 3.539, 18.29], [1.45, 3.524, 15.314], [1.833, 3.082, 19.305], [10.339, 6.642, 14.25], [2.349, 8.462, 15.566], [0.714, 3.355, 13.255], [1.218, 8.253, 14.029], [3.967, 9.952, 15.391], [1.384, 2.375, 17.168], [10.429, 4.954, 15.89], [9.041, 7.644, 15.536], [2.563, 10.261, 12.12], [2.072, 6.71, 18.665], [7.583, 7.886, 19.281], [3.759, 7.564, 14.371], [6.877, 3.312, 16.705], [7.428, 10.147, 14.756], [7.355, 8.836, 11.509], [4.371, 5.682, 12.814], [3.958, 5.166, 15.559], [8.808, 0.971, 13.81], [8.011, 10.452, 11.992]]}, "structure_after_r2SCAN": {"cell_angstrom": [10.5, 10.5, 30.0], "elements": "Si Si O O Si O Si O Si Si O O O O O O Si O O Si O O Si O O O O O Si O O O O Si O O Si Si O O Si O Si Si O O Si Si O O O O O O Si O O O O O O O Si O O Si O Si Si O O Si O O O Hf Hf O Hf Hf O Hf Hf O O O O O O Hf O O O O O O O O O Hf Hf O O O Hf Hf O O O Hf O O O O Hf O Hf O O Hf Hf O Hf Hf Hf Hf O O O O O Hf O Hf O O O O O Hf O O O Hf Pa O O O Pa O O Pa Pa Pa Nb O O O O O O O O O O O O Nb O O Pa O", "tags": "1010111100011110001000011011000000011001111000111010100111000110000100011122122211121221221112212221211211121222212111221211212111222211212111221111111111111111111111111111", "positions_angstrom": [[10.389, 3.922, 12.084], [3.743, 7.962, 6.369], [7.092, 2.339, 13.809], [6.683, 7.696, 8.264], [7.662, 3.73, 13.23], [1.087, 7.506, 9.777], [3.955, 0.995, 14.976], [2.727, 5.614, 9.412], [7.82, 4.75, 7.422], [2.595, 2.684, 7.699], [5.491, 1.182, 6.536], [1.917, 5.594, 13.869], [1.417, 9.926, 16.251], [6.144, 6.54, 15.261], [6.301, 9.522, 10.045], [7.615, 5.301, 8.941], [2.109, 6.927, 8.679], [10.08, 1.79, 8.535], [6.052, 6.552, 10.755], [6.416, 6.373, 9.149], [4.412, 10.348, 8.498], [3.906, 3.559, 8.018], [4.159, 0.345, 6.961], [5.157, 9.289, 12.537], [2.004, 4.708, 17.316], [9.396, 4.462, 7.259], [4.397, 1.137, 13.429], [4.59, 0.82, 10.912], [6.806, 7.455, 6.652], [1.114, 6.364, 7.547], [6.284, 1.548, 9.032], [2.072, 2.208, 9.135], [2.573, 7.153, 5.517], [4.028, 4.717, 9.139], [5.128, 5.672, 8.486], [0.187, 3.699, 10.477], [10.149, 8.283, 9.813], [6.64, 1.864, 7.467], [7.368, 5.939, 6.397], [10.093, 5.493, 12.402], [5.639, 2.194, 17.426], [8.975, 3.113, 12.424], [0.928, -0.049, 11.762], [9.496, 8.738, 6.724], [3.752, 9.564, 6.069], [1.523, 3.654, 7.025], [4.129, 0.04, 12.25], [0.58, 2.272, 9.766], [4.641, 4.267, 10.568], [0.493, 5.216, 5.329], [6.734, 4.428, 12.127], [6.892, 3.44, 7.19], [0.699, 1.401, 11.098], [9.544, 8.254, 8.286], [1.056, 6.641, 5.955], [8.052, 4.755, 14.405], [0.009, 10.469, 13.092], [0.196, 9.584, 10.59], [3.296, 7.754, 7.934], [2.926, 1.389, 6.808], [8.011, 1.134, 7.069], [8.818, 7.851, 10.68], [3.507, 5.902, 14.085], [10.473, 7.84, 5.772], [5.292, 7.533, 6.037], [9.605, 1.288, 7.041], [10.063, 10.273, 6.659], [5.43, 0.315, 9.65], [0.107, 3.94, 6.321], [7.954, 8.522, 6.182], [10.096, 2.412, 5.933], [5.45, 5.201, 11.616], [0.392, 2.528, 20.84], [0.872, 0.934, 18.85], [1.732, 4.12, 22.676], [8.452, 0.619, 24.058], [4.854, 3.845, 20.265], [4.451, 7.625, 22.483], [3.205, 0.622, 24.068], [5.866, 2.371, 22.958], [5.652, 5.65, 20.883], [7.11, 5.001, 16.23], [8.98, 3.973, 20.385], [9.703, 4.124, 22.472], [5.877, 2.25, 20.916], [9.702, 0.622, 22.476], [4.501, 2.375, 24.434], [8.519, 9.835, 20.42], [4.451, 0.625, 22.48], [0.619, 5.872, 22.958], [2.602, 1.858, 15.093], [1.142, 7.123, 16.107], [10.349, 4.36, 18.935], [9.7, 7.623, 22.473], [1.732, 7.624, 22.678], [9.058, 10.191, 17.513], [9.75, 2.374, 24.432], [7.31, 9.372, 24.482], [7.309, 5.867, 24.487], [2.549, 7.066, 20.326], [5.866, 9.372, 22.96], [3.236, 5.058, 19.636], [6.299, 8.762, 16.937], [2.059, 2.372, 24.493], [9.347, 7.887, 20.394], [10.154, 0.571, 20.402], [4.67, 7.112, 19.123], [2.06, 9.372, 24.492], [0.448, 9.234, 20.85], [3.204, 7.622, 24.07], [6.981, 0.621, 22.666], [4.451, 4.129, 22.482], [1.731, 0.622, 22.68], [5.657, 5.445, 17.632], [0.618, 2.371, 22.961], [3.136, 2.599, 20.436], [0.139, 0.71, 16.939], [8.533, 5.992, 20.482], [9.75, 9.368, 24.432], [8.455, 7.618, 24.059], [8.325, 8.392, 17.293], [7.308, 2.369, 24.481], [6.951, 0.717, 20.244], [6.776, 6.079, 19.287], [0.618, 9.371, 22.961], [0.232, 5.982, 17.66], [6.982, 4.122, 22.668], [3.647, 7.847, 16.828], [9.96, 7.702, 18.46], [8.328, 5.952, 17.458], [6.978, 7.62, 22.674], [3.204, 4.121, 24.069], [9.75, 5.869, 24.429], [8.454, 4.119, 24.057], [0.773, 6.286, 20.844], [5.742, 9.613, 20.531], [4.501, 5.872, 24.444], [4.934, 1.455, 16.156], [2.058, 5.872, 24.489], [3.667, 5.926, 17.553], [8.585, 1.92, 20.051], [3.121, 8.988, 19.731], [4.503, 9.374, 24.438], [5.864, 5.869, 22.965], [5.848, 8.452, 14.695], [7.211, 7.737, 13.073], [6.092, 0.912, 18.41], [7.152, 4.076, 19.522], [4.819, 9.109, 18.662], [9.744, 1.558, 15.33], [4.538, 3.043, 18.287], [1.568, 3.672, 15.269], [1.779, 3.101, 19.147], [10.306, 6.663, 14.198], [2.289, 8.497, 15.448], [0.869, 3.32, 13.235], [1.18, 8.238, 13.895], [3.839, 9.874, 15.16], [0.966, 2.576, 17.037], [10.407, 5.008, 15.716], [9.032, 7.704, 15.475], [2.521, 10.172, 12.075], [1.917, 6.862, 18.517], [7.461, 7.976, 19.128], [3.715, 7.494, 14.265], [6.813, 3.102, 16.794], [7.341, 9.977, 14.722], [7.253, 8.685, 11.484], [4.458, 5.542, 12.822], [3.737, 5.036, 15.456], [8.65, 0.848, 13.75], [7.988, 10.268, 11.962]]}, "run_times": ["melt and quench of 2 cells with the learned potential PET-MAD, 64 runs (172 atoms): 2,257 to 5,533 s each on 4 vCPUs (AMD EPYC, Intel Xeon).", "r²SCAN relaxation, 128 runs (172 atoms): 308 to 2,374 s each on 16 vCPUs (AMD EPYC, Intel Xeon).", "HSE06 single point, 4 runs (172 atoms): 555 to 691 s each on 16 vCPUs (AMD EPYC)."]}